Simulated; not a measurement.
{"formula": "NaYSn2Br8", "space_group": "P2/m", "property": "Bader charges", "method": {"name": "r²SCAN+rVV10, with Bader's analysis of the density", "program": "our DFT code", "known_error": "In our tests on over 100 crystals, our DFT code's and VASP's mean charges of an element differed by 0.01 e in the median, and by about 0.3 e at most, in perchlorates, where our DFT code's match a calculation with all the electrons."}, "notes": ["Sites are numbered by element in the order of the structure's list, and are given only where an element's atoms differ by 0.05 e or more.", "A Bader charge is not an oxidation state: in a salt it's usually smaller, and in an alloy it also counts how the atoms share the space.", "Our own script averages the atoms' charges, and gives any maximum of the density on a bond between two like atoms of a non-metal or metalloid to those atoms.", "The values leave out spin–orbit coupling.", "The remaining notes are on the crystal's structure and ground state.", "The gap of a halide in r²SCAN+rVV10 is typically 25 to 35% too narrow, by our tests."], "values": {"mean_charges_e": {"Na": 0.88, "Y": 2.09, "Sn": 1.23, "Br": -0.68}, "charges_of_unlike_sites_e": {"Br1": -0.62, "Br2": -0.68, "Br3": -0.71}, "mean_basin_volumes_Å3": {"Na": 9.7, "Y": 14.9, "Sn": 23.6, "Br": 40.1}}, "structure": {"cell": {"a": 6.612, "b": 8.498, "c": 7.056, "beta": 91.14}, "sites": [["Na", "1a", 0, 0, 0], ["Y", "1b", 0, 0.5, 0], ["Sn", "2l", 0.5, 0.2453, 0.5], ["Br", "2m", 0.2561, 0, 0.65], ["Br", "2n", 0.2224, 0.5, 0.6689], ["Br", "4o", 0.2466, 0.2585, 0.1453]], "relaxed_in": "r²SCAN+rVV10", "starting_structure": "a calculated one from the Alexandria database"}, "ground_state": {"method": "r²SCAN+rVV10", "program": "our DFT code", "energy_above_hull_meV_per_atom": 37, "magnetic_order": "none"}, "repeats": [{"of": "Bader's analysis", "report": ["The program critic2 divided VASP's r²SCAN+rVV10 density of our DFT code's structure among the atoms by Bader's method.", "Bader charges, in e, as each element's mean: Na +0.87, Y +2.09, Sn +1.23 and Br −0.68.", "Where an element's atoms differ, their charges by site are: Br1 −0.62, Br2 −0.68 and Br3 −0.71."]}], "run_times": {"this_property": ["Our DFT code, r²SCAN+rVV10 single point with Bader charges (12 atoms, 96 k-points): 13 s on 16 vCPUs (Intel Xeon)."]}}